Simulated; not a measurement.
{"formula": "V5Mo3", "space_group": "P4/mmm", "property": "plasma frequency and Fermi velocity", "method": {"name": "r²SCAN", "program": "The DFT code and BoltzTraP2 26.3.1", "known_error": "In our tests on 28 metals, its plasma frequencies missed the measured ones by 13% in the median and were mostly too high, most of all in the magnets Fe and FeSn, at 1.7 and 2.6 times the measured."}, "notes": ["BoltzTraP2 interpolated the bands from 1156 irreducible k-points. The sums over the Fermi surface are at 300 K, without spin–orbit coupling. The plasma frequency is Drude's, unscreened. All electrons are taken to have one mean free path λ, which isn't calculated. Correlations that make electrons heavier are left out."], "values": {"plasma_frequency_eV": 6.59, "rms_fermi_velocity_1e5_m_per_s": 4.65, "resistivity_times_mean_free_path_1e-16_ohm_m2": 5.94, "lowest_plasma_frequency_eV": 5.59, "highest_plasma_frequency_eV": 7.04, "resistivity_times_mean_free_path_along_best_axis_1e-16_ohm_m2": 5.08, "resistivity_times_mean_free_path_along_worst_axis_1e-16_ohm_m2": 9.01}, "structure": {"cell": {"a": 3.045, "c": 12.1}, "sites": [["V", "1a", 0, 0, 0], ["V", "2g", 0, 0, 0.2502], ["V", "2h", 0.5, 0.5, 0.3759], ["Mo", "1b", 0, 0, 0.5], ["Mo", "2h", 0.5, 0.5, 0.1272]], "relaxed_in": "r²SCAN", "starting_structure": "a calculated one from the Open Quantum Materials Database"}, "ground_state": {"method": "r²SCAN", "program": "dft", "energy_above_hull_meV_per_atom": 12, "magnetic_order": "none"}, "notes_on_the_results": {"notes": ["The plasma frequency is 7.04 eV in the ab plane and 5.59 along c, with a root mean square of 6.59. On their own k-mesh, these sums have 1.08 states per eV and atom at the Fermi level.", "The resistivity times λ is 5.08 × 10⁻¹⁶ Ω m² in the ab plane and 9.01 along c, with a harmonic mean of 5.94."]}, "run_times": {"this_property": ["r²SCAN single point with band energies, 2 runs (8 atoms, 392 k-points): 11 s (bands at 84 k-points) and 17 s (bands at 180 k-points) on 4 vCPUs (AMD EPYC).", "r²SCAN single point with band energies, 5 runs (8 atoms, 392 k-points): from 7 s (bands at 320 k-points) to 18 s (bands at 1,156 k-points) on 16 vCPUs (AMD EPYC), summing to 53 s.", "BoltzTraP2, band interpolation and Boltzmann transport, 4 runs (8 atoms, 12 bands): from 7 s (84 irreducible k-points) to 17 s (1,156 irreducible k-points) on 4 vCPUs (AMD EPYC), summing to 38 s.", "Together these used 19 vCPU-minutes."]}}